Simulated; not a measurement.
{"subject": "Diffusion of one Mo adatom on one layer of pseudomorphic W on Ru(0001)", "series": ["Adatoms on one layer of pseudomorphic W on Ru(0001), in which the adatom changes", "Mo adatoms on Ru(0001), with a pseudomorphic cap beneath them, in which the cap changes"], "substrate": "The cell has Ru₄₈W₁₆ and one adatom, in 10.79 × 10.79 Å at 60°, and is 21.9 Å high. It was cut from the hcp crystal (a = 2.697 Å in r²SCAN+rVV10, and r²SCAN+rVV10's c/a of 1.577), with close-packed rows along x, and its lowest 32 atoms are held. The added element's arrangement is a chosen model, begun on the sites that continue the metal's own stacking, and wasn't compared with others, such as mixed, clustered or misfitted ones. The clean slab was relaxed in each semilocal method, also from one random shake, which found nothing lower by over 0.02 eV. No other reconstruction was tried, whatever the real face does.", "method": {"r²SCAN+rVV10": "Plane-wave PAW in the DFT code, with a cutoff of 450 eV (the middle of a smooth one), 3 × 3 k-points centred on Γ, Gaussian smearing of 0.15 eV extrapolated to zero, and a dipole correction. Sites and saddles were run without spin, unless a test of each found a lower magnetic state. Each site and saddle is converged to 0.03 eV/Å on DFT's own forces, and each saddle's DFT curvature along its path is negative or nearly zero, unless a doubt says otherwise. Forces had an SCF tolerance of 1e-6 eV an atom, which is looser than the default. Each energy had the default, and the program's search for lower electronic states.", "PBEsol": "Converged in the same way at its own lattice constant (-0.2%), with a cutoff of 420 eV. Its points began at r²SCAN+rVV10's, and it had no search of its own for other sites or paths.", "RPBE": "Converged in the same way at its own lattice constant (+1.4%), with a cutoff of 420 eV. Its points began at r²SCAN+rVV10's, and it had no search of its own for other sites or paths.", "search": "The learned potential PET-MAD-S v1.6.0 and then PET-OMat-S v1.0.0, corrected to this case's 12 r²SCAN+rVV10 points, proposed the structures. From 6 unlike places it found 1 site and traced 1 path between sites, and 1 exchange with one surface atom, of which DFT followed the lowest if it came within about 0.6 eV of the hops. Every energy here is DFT's, but which sites a saddle joins, and the stability of each point in other directions, rest on that corrected potential. An exchange that DFT didn't follow can still end far below the adatom's lowest site.", "left_out": "The energies have no zero-point or thermal part, and no spin–orbit coupling. The cell is neutral, and the surface has no defects but those named."}, "known_errors": ["No measurement on a strained, capped, alloyed or partly covered metal was compared. Against 87 measured barriers on flat faces, mostly of metals, r²SCAN+rVV10's median error is 26% (0.08 eV), more often too high than too low, which misses our mark of 20%. Between cases that share an adatom or a substrate and differ by over 0.1 eV, it has the right order in 169 of 186 pairs, with a mean error of 47% of the mean difference. The measurements have errors too, and those of different laboratories sometimes differ severalfold. On the 67 that all three have, the median errors are 25% in r²SCAN+rVV10, 26% in PBEsol and 19% in RPBE.", "Against 26 measured adsorption energies of metal atoms, nearly all on metals, r²SCAN+rVV10's median error is 26% (0.53 eV; always guessing the measured median gives 15%), and it binds too strongly in 21. That misses our mark of 10%.", "A harder search from other starts, begun on another potential, was made for 24 random cases of this sort. It changed none of 31 barriers by over 0.03 eV, and 2 more had a value in only one of the searches. Rearranged structures are only met by chance, and it met one over 0.1 eV below the usual search's lowest in 1 of those cases. In one its lowest site was 1.6 eV (20%) higher.", "In 15 random cases on flat metals, two more layers with a finer k-mesh and more vacuum changed barriers by a mean of 0.01 eV (2% of their mean size) and at most 0.03 eV, and adsorption energies by a mean of 0.04 eV (1% or less of their mean size) and at most 0.14 eV. In 1 case the larger cell gave no barrier. In one more the two cells' lowest sites were unlike structures, 2.8 eV apart.", "In 11 random cases on flat metals, a wider cell changed barriers by a mean of 0.01 eV (3% of their mean size) and at most 0.07 eV, and adsorption energies by a mean of 0.04 eV (1% of their mean size) and at most 0.11 eV. In one more the two cells' lowest sites were unlike structures, 1.1 eV apart."], "meanings": "An adsorption energy is from the clean slab and the free atom, and is negative where the atom binds. A barrier for hopping is the highest saddle on the lowest route that was found from the adatom's lowest site to a copy of it, less that site's energy. A structure counts as rearranged, and not as a site, if an atom of the slab has left its place, or if the adatom lies over 2 Å below where it would touch the slab from above (by covalent radii).", "energies_eV": {"barrier for hopping, in the easiest direction": {"r²SCAN+rVV10": 0.256, "PBEsol": 0.289, "RPBE": 0.256}, "adsorption energy": {"r²SCAN+rVV10": -5.324, "PBEsol": -6.3, "RPBE": -5.081}}, "agreement_between_methods": ["The barrier for hopping spans 0.033 eV among these 3 methods, or 12% of their mean size.", "The adsorption energy spans 1.219 eV among these 3 methods, or 22% of their mean size.", "They agree on the sign of each energy that more than one of them gives."], "rates_per_second": {"about": "At 25, 100, 250 and 400 °C, for crossing one copy of that saddle from the site that its barrier counts from, by transition-state theory with no tunnelling or recrossing. Every method takes r²SCAN+rVV10's prefactors, which treat the adatom alone, on a held slab, as a quantum harmonic oscillator. The prefactors haven't been checked against measurements, and an error of 0.1 eV in a barrier changes a rate 49-fold at 25 °C and 5.6-fold at 400 °C.", "hopping, in the easiest direction": {"prefactor": "3.2e12, 3.2e12, 3.2e12, 3.2e12 (from vibrations of 3.3, 3.3 and 7.8 THz at the site, and 3.4 and 7.6 THz across the saddle)", "r²SCAN+rVV10": "1.5e8, 1.1e9, 1.1e10, 3.9e10", "PBEsol": "4.2e7, 4.0e8, 5.2e9, 2.2e10", "RPBE": "1.5e8, 1.1e9, 1.1e10, 3.9e10", "fastest_over_slowest": "3.6, 2.8, 2.1, 1.8"}}, "routes_in_r²SCAN+rVV10": {"barrier for hopping, in the easiest direction": "Routes of this height span the whole plane. On the corrected potential one of them has 1 move, of 2.7 Å, and advances by (2.7, 0.0) Å."}, "sites_and_saddles_in_r²SCAN+rVV10": {"lowest site": {"place": "an hcp hollow (above an atom of the second layer)", "nearest_neighbours_A": "3 W at 2.47", "height_over_the_clean_slab's_outermost_atom_A": 1.88, "most_displaced_atom_of_the_slab": "W, by 0.07 Å", "adatom's_Bader_charge_e": 0.04, "adatom's_Hirshfeld_moment_muB": 0.0, "change_in_the_work_function_eV": -0.72, "atoms_around_the_adatom_A": "Mo 0.00 0.00 0.00; W -1.39 -0.80 -1.88; W 0.00 1.61 -1.88; W 1.39 -0.80 -1.88; W -2.66 1.54 -1.82; W 0.00 -3.07 -1.83; W 2.67 1.54 -1.83; Ru 0.00 0.00 -4.08"}, "saddle of the hop": {"energy_over_the_lowest_site_eV": 0.256, "place": "0.2 Å from an fcc hollow (above no atom of the second layer)", "nearest_neighbours_A": "1 W at 2.44, 2 W at 2.50", "height_over_the_clean_slab's_outermost_atom_A": 1.85, "most_displaced_atom_of_the_slab": "W, by 0.15 Å", "adatom's_Bader_charge_e": 0.01, "adatom's_Hirshfeld_moment_muB": 0.0, "change_in_the_work_function_eV": -0.71, "adatom's_rough_share_of_the_motion_along_the_path": 0.65, "atoms_around_the_adatom_A": "Mo 0.00 0.00 0.00; W 0.00 -1.50 -1.93; W -1.37 0.98 -1.85; W 1.37 0.98 -1.85; W -2.67 -1.36 -1.79; W 2.68 -1.35 -1.79; W 0.00 3.30 -1.82"}}, "clean_surface": {"work_function_eV": {"r²SCAN+rVV10": 5.53, "PBEsol": 5.45, "RPBE": 5.14}, "top_layer's_d_band_centre_from_the_Fermi_level_eV": {"r²SCAN+rVV10": {"W": 0.2}}}, "free_atom": {"moment_muB": {"r²SCAN+rVV10": 6.0, "PBEsol": 6.0, "RPBE": 6.0}}, "run_times": ["r²SCAN+rVV10 relaxation of a bulk metal in the DFT code (2 atoms): 12 s on 8 vCPUs (AMD EPYC).", "r²SCAN+rVV10 relaxation of a clean slab (64 atoms): 346 s on 16 vCPUs (AMD EPYC).", "search for sites and paths on the learned potential PET-MAD-S v1.6.0 (65 atoms): 414 s on 8 vCPUs (AMD EPYC).", "r²SCAN+rVV10 single points that steer the search in the DFT code, 3 runs (65 atoms): 92 to 251 s each on 16 vCPUs (AMD EPYC, Intel Xeon).", "search for sites and paths on the learned potential PET-OMat-S v1.0.0, corrected to the DFT points so far, 3 runs (65 atoms): 64 to 154 s each on 8 vCPUs (AMD EPYC, Intel Xeon).", "r²SCAN+rVV10 points that settle a minimum, and its search for lower states, in the DFT code, 2 runs (65 atoms): 623 to 833 s each on 16 vCPUs (AMD EPYC, Intel Xeon).", "r²SCAN+rVV10 points that settle a saddle, and its search for lower states, in the DFT code (65 atoms): 839 s on 16 vCPUs (AMD EPYC).", "r²SCAN+rVV10 single point of a clean slab, with the search for lower states, in the DFT code (64 atoms): 337 s on 16 vCPUs (AMD EPYC).", "r²SCAN+rVV10 states of a free atom in the DFT code (1 atoms): 25 s on 8 vCPUs (AMD EPYC).", "r²SCAN+rVV10 single points for the adatom's vibrations in the DFT code, 2 runs (65 atoms): 173 to 495 s each on 16 vCPUs (AMD EPYC, Intel Xeon).", "PBEsol relaxation of a bulk metal in the DFT code (2 atoms): 8 s on 8 vCPUs (AMD EPYC).", "PBEsol relaxation of a clean slab, 2 runs (64 atoms): 23 to 179 s each on 16 vCPUs (AMD EPYC).", "PBEsol single point of a clean slab, with the search for lower states, in the DFT code (64 atoms): 173 s on 16 vCPUs (AMD EPYC).", "PBEsol states of a free atom in the DFT code (1 atoms): 10 s on 8 vCPUs (AMD EPYC).", "PBEsol points that settle a minimum, and its search for lower states, in the DFT code (65 atoms): 308 s on 16 vCPUs (Intel Xeon).", "PBEsol points that settle a saddle, and its search for lower states, in the DFT code (65 atoms): 496 s on 16 vCPUs (Intel Xeon).", "RPBE relaxation of a bulk metal in the DFT code (2 atoms): 8 s on 8 vCPUs (AMD EPYC).", "RPBE relaxation of a clean slab, 2 runs (64 atoms): 21 to 195 s each on 16 vCPUs (AMD EPYC).", "RPBE single point of a clean slab, with the search for lower states, in the DFT code (64 atoms): 189 s on 16 vCPUs (AMD EPYC).", "RPBE states of a free atom in the DFT code (1 atoms): 9 s on 8 vCPUs (AMD EPYC).", "RPBE points that settle a minimum, and its search for lower states, in the DFT code (65 atoms): 297 s on 16 vCPUs (Intel Xeon).", "RPBE points that settle a saddle, and its search for lower states, in the DFT code (65 atoms): 369 s on 16 vCPUs (Intel Xeon)."]}